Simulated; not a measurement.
{"formula": "Ba3Pt2Ga9", "space_group": "Immm", "property": "relaxed structure and formation energy", "method": {"name": "r²SCAN", "program": "dft", "known_error": "On alloys and other crystals with few anions or none in our tests, it missed measured formation enthalpies by 0.05 eV per atom and volumes by 1.5% on average. Its competing phases and elements may have used any of our builds. Put on one zero, their energies agreed within 0.13 meV per atom in nine of ten, but about one magnetic run in fifty ended in another state."}, "notes": ["A learned potential took the relaxation's first steps, and DFT finished it. No distortion of lower symmetry was looked for, except any that an order of spins or orbitals brings, so the crystal may be unstable against one.", "The values with spin–orbit coupling rest on a further run, with no atom moved. All the others leave it out.", "The hull is built from a list of measured and predicted phases of these elements, in the same method. Most of those were relaxed by a learned potential and then loosely by DFT, which in a few left the potential's cell as it was.", "In our tests the cohesive energies of 22 transition metals missed by 0.4 eV per atom on average, and a compound carries its elements' errors in proportion.", "The states at the Fermi level are averaged over about 0.1 eV.", "A label such as Ba1 counts that element's sites, in the structure's order.", "The formation energy is relative to bcc Ba, fcc Pt and α-Ga.", "Our list of phases has no other structure of this formula, so none was compared."], "structure": {"cell": {"a": 4.369, "b": 11.581, "c": 12.64}, "sites": [["Ba", "2a", 0, 0, 0], ["Ba", "4i", 0, 0, 0.3018], ["Pt", "4h", 0, 0.2253, 0.5], ["Ga", "2d", 0.5, 0, 0.5], ["Ga", "8l", 0, 0.2955, 0.112], ["Ga", "8l", 0, 0.3239, 0.3218]], "relaxed_in": "r²SCAN", "before_relaxation": {"source": "a calculated one from the Alexandria database", "space_group": "Immm", "cell": {"a": 4.428, "b": 11.579, "c": 12.821}, "sites": [["Ba", "2a", 0, 0, 0], ["Ba", "4i", 0, 0, 0.3063], ["Pt", "4h", 0, 0.2277, 0.5], ["Ga", "2d", 0.5, 0, 0.5], ["Ga", "8l", 0, 0.2927, 0.112], ["Ga", "8l", 0, 0.3294, 0.3223]]}}, "values": {"formation_energy_eV_per_atom": -0.571, "energy_above_hull_meV_per_atom": 92, "cohesive_energy_eV_per_atom": 3.64, "band_gap_eV": 0.0, "states_at_fermi_level_per_eV_per_atom": 0.38, "unenhanced_sommerfeld_coefficient_mJ_per_K2_per_mol_of_atoms": 0.9, "density_g_per_cm3": 7.42, "volume_Å3_per_atom": 22.84, "magnetic_order": "none", "formation_energy_with_spin_orbit_eV_per_atom": -0.563, "band_gap_with_spin_orbit_eV": 0.0, "states_at_fermi_level_with_spin_orbit_per_eV_per_atom": 0.39, "dimensions_of_bonding": 3, "is_polar": false, "nearest_neighbours_Å": {"Pt–Ga": 2.53, "Ga–Ga": 2.67, "Ba–Ga": 3.32}, "neighbours": {"Ba1": "12 Ga (4 at 3.70 and 8 at 3.74 Å), 4 Ba (2 at 3.81 and 2 at 4.37 Å) and 4 Pt at 3.86 Å", "Ba2": "12 Ga at 3.32 to 3.76 Å, 2 Pt at 3.62 Å and 1 Ba at 3.81 Å", "Pt": "8 Ga (2 at 2.53, 4 at 2.61 and 2 at 3.40 Å) and 4 Ba (2 at 3.62 and 2 at 3.86 Å)", "Ga1": "4 Ga at 2.76 Å, 4 Ba at 3.32 Å and 4 Pt at 3.40 Å", "Ga2": "2 Pt at 2.61 Å, 5 Ga at 2.67 to 2.83 Å and 3 Ba (2 at 3.40 and 1 at 3.70 Å)", "Ga3": "1 Pt at 2.53 Å, 3 Ga (1 at 2.67 and 2 at 2.72 Å) and 5 Ba (2 at 3.37, 2 at 3.74 and 1 at 3.76 Å) [2 more Ga at 3.32 Å]"}, "lowest_mixture_of_other_formulas": [{"formula": "BaGa4", "space_group": "I4/mmm", "share_of_atoms": 0.625, "formation_energy_eV_per_atom": -0.509, "structure_is_from": "the Materials Project"}, {"formula": "BaPt2Ga2", "space_group": "P2_1/c", "share_of_atoms": 0.268, "formation_energy_eV_per_atom": -0.92, "structure_is_from": "the Materials Project"}, {"formula": "BaPtGa", "space_group": "P2_13", "share_of_atoms": 0.107, "formation_energy_eV_per_atom": -0.92, "structure_is_from": "OQMD"}], "energy_above_that_mixture_meV_per_atom": 92}, "notes_on_the_results": {"notes": ["No moments survive from a start with parallel spins."]}, "run_times": {"relaxation_and_ground_state": ["The learned potential PET-MAD, first guess at the structure, which DFT may not use (14 atoms): 9 s on 4 vCPUs (AMD EPYC).", "r²SCAN single point, 3 runs (14 atoms): from 29 s (96 k-points, light settings) to 53 s (96 k-points, spin-polarised, light settings) on 4 vCPUs (Intel Xeon), summing to 2.0 min.", "r²SCAN single point (14 atoms, 288 k-points): 20 s on 16 vCPUs (Intel Xeon).", "r²SCAN relaxation, 2 runs (14 atoms, 5 steps): 27 s (288 k-points) and 31 s (135 k-points) on 16 vCPUs (Intel Xeon).", "r²SCAN single point with band energies (14 atoms, 160 k-points, bands at 126 k-points): 13 s on 16 vCPUs (AMD EPYC).", "r²SCAN single point with density of states (14 atoms, 81 k-points, 648-point k-mesh for the density of states): 11 s on 16 vCPUs (AMD EPYC).", "r²SCAN+SOC single point with density of states (14 atoms, 81 k-points, 648-point k-mesh for the density of states): 1.7 min on 16 vCPUs (Intel Xeon).", "Together these used 63 vCPU-minutes."]}}